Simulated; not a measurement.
{"formula": "RbCaBr3", "space_group": "Pnma", "property": "relaxed structure and formation energy", "method": {"name": "r²SCAN+rVV10", "program": "dft", "known_error": "On compounds with a large volume per atom in our tests, it missed measured formation enthalpies by 0.06 eV per atom and volumes by 1.7% on average. Its competing phases and elements may have used one too. Put on one zero, their energies agreed within 0.13 meV per atom in nine of ten, but about one magnetic run in fifty ended in another state."}, "notes": ["A learned potential took the relaxation's first steps, and DFT finished it. No distortion of lower symmetry was looked for, except any that an order of spins or orbitals brings, so the crystal may be unstable against one.", "The hull is built from a list of measured and predicted phases of these elements, in the same method. Most of those were relaxed by a learned potential and then loosely by DFT, which in a few left the potential's cell as it was.", "A label such as Br1 counts that element's sites, in the structure's order.", "The formation energy is relative to bcc Rb, fcc Ca and solid Br₂.", "The relaxed crystal is itself among the listed phases, one from the Materials Project.", "The gap of a halide in r²SCAN+rVV10 is typically 25 to 35% too narrow, by our tests."], "values": {"formation_energy_eV_per_atom": -2.213, "energy_above_hull_meV_per_atom": 6, "cohesive_energy_eV_per_atom": 3.71, "band_gap_eV": 5.39, "gap_is_direct": true, "least_direct_gap_eV": 5.39, "density_g_per_cm3": 3.55, "volume_Å3_per_atom": 34.13, "magnetic_order": "none", "dimensions_of_bonding": 3, "is_polar": false, "nearest_neighbours_Å": {"Ca–Br": 2.86, "Rb–Br": 3.42}, "neighbours": {"Rb": "8 Br at 3.42 to 3.79 Å [1 more Br at 4.35 Å]", "Ca": "6 Br (2 at 2.86, 2 at 2.87 and 2 at 2.88 Å) [CaBr₆ octahedron]", "Br1": "2 Ca at 2.86 Å (154° apart) and 2 Rb at 3.42 and 3.44 Å", "Br2": "2 Ca at 2.87 and 2.88 Å (149° apart) and 3 Rb (1 at 3.42, 1 at 3.67 and 1 at 3.79 Å)"}, "lowest_mixture_of_other_formulas": [{"formula": "Rb4CaBr6", "space_group": "R-3c", "share_of_atoms": 0.55, "formation_energy_eV_per_atom": -2.101, "structure_is_from": "Alexandria"}, {"formula": "CaBr2", "space_group": "R-3m", "share_of_atoms": 0.45, "formation_energy_eV_per_atom": -2.298, "structure_is_from": "Alexandria"}], "energy_above_that_mixture_meV_per_atom": -24}, "structure": {"cell": {"a": 8.028, "b": 11.119, "c": 7.648}, "sites": [["Rb", "4c", 0.0708, 0.25, 0.477], ["Ca", "4a", 0, 0, 0], ["Br", "4c", 0.4865, 0.25, 0.5843], ["Br", "8d", 0.1984, 0.5424, 0.6938]], "relaxed_in": "r²SCAN+rVV10", "before_relaxation": {"source": "a calculated one from the Materials Cloud three-dimensional crystals database, as copied in the data set Massive Atomic Diversity", "space_group": "Pnma", "cell": {"a": 7.971, "b": 11.058, "c": 7.668}, "sites": [["Rb", "4c", 0.0661, 0.25, 0.4796], ["Ca", "4a", 0, 0, 0], ["Br", "4c", 0.4838, 0.25, 0.5838], ["Br", "8d", 0.202, 0.5429, 0.6987]]}}, "notes_on_the_results": {"notes": ["Through its 6 Br, Ca shares corners with 6 Ca (Ca–Br–Ca 149 to 154°). That count leaves out Rb.", "The crystal lies 6 meV per atom above another structure of this formula, one built by analogy with a form of KCaBr₃, in space group Cmcm. That structure has a formation energy of −2.219 eV per atom and 33.3 Å³ per atom, and is listed with 10 atoms in its primitive cell. On its own mesh of k-points, that structure's gap is 5.1 eV in r²SCAN+rVV10.", "The CaBr₂ in the mixture lies 7 meV per atom below a measured form, which is in space group Pnnm (COD 4031227).", "No moments survive from a start with parallel spins.", "The band gap is direct, at Γ. The valence bands are as high at the zone-boundary point k = (0.5, 0, 0.5), to within 0.01 eV. Here k is in the reciprocal axes of the conventional cell."]}, "run_times": {"relaxation_and_ground_state": ["r²SCAN+rVV10 single point, 2 runs (20 atoms): 11 s (72 k-points) and 12 s (18 k-points, spin-polarised) on 16 vCPUs (AMD EPYC).", "r²SCAN+rVV10 relaxation (20 atoms, 18 k-points, 6 steps): 14 s on 16 vCPUs (AMD EPYC).", "r²SCAN+rVV10 single point with band energies, 3 runs (20 atoms, 18 k-points): from 8 s (bands at 12 k-points) to 18 s (bands at 60 k-points) on 16 vCPUs (AMD EPYC), summing to 38 s.", "Together these used 20 vCPU-minutes."]}}